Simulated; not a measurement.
{"formula": "C3H5N2O4PZn", "space_group": "P2_1/c", "property": "spin–orbit splittings at the band edges", "method": {"name": "r²SCAN with spin–orbit coupling", "program": "dft", "known_error": "In our tests on 11 semiconductors with no atom heavier than tellurium, r²SCAN's split-off energies were typically 5% under the measured ones (in Carrier and Wei, arXiv:cond-mat/0403409), while its gaps are usually too narrow, and its spin splittings have had only one test against measurement (Sakano et al., arXiv:1205.3005)."}, "notes": ["The bands, and so the gap, were made self-consistent with spin–orbit coupling, with no atom moved.", "The crystal has an inversion, which with time reversal keeps every level twofold, so no band's spins are split.", "Coordinates of k are in the reciprocal axes of the conventional cell.", "The remaining notes are on the crystal's structure and ground state.", "The gap in r²SCAN+rVV10 is typically 20 to 30% too narrow, by our tests."], "structure": {"cell": {"a": 5.069, "b": 7.56, "c": 17.258, "beta": 90.96}, "sites": [["Zn", "4e", 0.1742, 0.1424, 0.42], ["C", "4e", 0.0876, 0.1482, 0.2489], ["C", "4e", 0.2013, 0.2033, 0.182], ["C", "4e", 0.444, 0.2086, 0.7818], ["P", "4e", 0.3259, 0.7394, 0.9868], ["O", "4e", 0.1926, 0.6893, 0.0621], ["O", "4e", 0.2086, 0.5849, 0.4509], ["O", "4e", 0.2804, 0.6035, 0.9226], ["O", "4e", 0.3782, 0.2264, 0.9975], ["N", "4e", 0.241, 0.2043, 0.311], ["N", "4e", 0.4248, 0.2065, 0.7041], ["H", "4e", 0.0903, 0.5727, 0.243], ["H", "4e", 0.1449, 0.1865, 0.122], ["H", "4e", 0.2684, 0.4734, 0.4761], ["H", "4e", 0.3967, 0.6502, 0.6848], ["H", "4e", 0.4441, 0.6544, 0.8347]], "relaxed_in": "r²SCAN+rVV10", "starting_structure": "a measured one from the Crystallography Open Database"}, "values": {"r²SCAN_gap_without_the_coupling_eV": 5.1, "r²SCAN_gap_with_the_coupling_eV": 5.1, "valence_top_at": "zone-boundary point k = (0.5, 0, 0)", "conduction_bottom_at": "Γ", "valence_spin_splitting_meV": 0, "valence_spin_splitting_coefficient_α_eV_Å": 0, "conduction_spin_splitting_meV": 0, "conduction_spin_splitting_coefficient_α_eV_Å": 0}, "ground_state": {"method": "r²SCAN+rVV10", "program": "dft", "energy_above_hull_meV_per_atom": 124, "magnetic_order": "none"}, "notes_on_the_results": {"notes": ["Without the coupling, neither edge is a threefold level that lies clear of the other bands, so no split-off energy is given."]}, "run_times": {"this_property": ["r²SCAN single point, 2 runs (64 atoms): 9 s (18 k-points) and 20 s (64 k-points) on 16 vCPUs (AMD EPYC).", "r²SCAN single point with band energies, 3 runs (64 atoms, 18 k-points): from 17 s (bands at 22 k-points) to 22 s (bands at 48 k-points) on 16 vCPUs (AMD EPYC), summing to 58 s.", "r²SCAN+SOC single point with band energies (64 atoms, 18 k-points, with a search for the band edges over many further k-points): 44 s on 16 vCPUs (AMD EPYC).", "Together these used 35 vCPU-minutes."]}}